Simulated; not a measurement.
{"formula": "GdCo5", "space_group": "P6/mmm", "property": "relaxed structure and formation energy", "method": {"name": "r²SCAN", "program": "dft", "known_error": "On magnetic metals in our tests, it missed measured formation enthalpies by 0.08 eV per atom and volumes by 2% on average. Its competing phases and elements may have used any of our builds. Put on one zero, their energies agreed within 0.13 meV per atom in nine of ten, but about one magnetic run in fifty ended in another state."}, "notes": ["A learned potential took the relaxation's first steps, and DFT finished it. No distortion of lower symmetry was looked for, except any that an order of spins or orbitals brings, so the crystal may be unstable against one.", "The hull is built from a list of measured and predicted phases of these elements, in the same method. Most of those were relaxed by a learned potential and then loosely by DFT, which in a few left the potential's cell as it was.", "In our tests the cohesive energies of 22 transition metals missed by 0.4 eV per atom on average, and a compound carries its elements' errors in proportion.", "The states at the Fermi level are averaged over about 0.1 eV.", "A label such as Co1 counts that element's sites, in the structure's order.", "r²SCAN puts the magnetic metals Cr, Fe and Co too low in energy beside many of their compounds, so one that has been made can seem unstable, most of all where that element is among its competing phases. In our tests, the formation energies of CoSb, Co₂P, Zr₂Co, HfCo₂, FeGe, FeSi and Cr₃Si lay about 0.1 to 0.2 eV per atom above measured ones, but those of Pt's alloys with Cr or Fe (CrPt₃, FePt, FePt₃ and Fe₃Pt) lay about as far below.", "r²SCAN can give a metal moments that are too large, or that the real one lacks, and can choose the wrong order."], "caution": "Some of these results are doubtful; see the notes after them.", "values": {"formation_energy_eV_per_atom": -0.071, "energy_above_hull_meV_per_atom": 0, "cohesive_energy_eV_per_atom": 4.68, "band_gap_eV": 0.0, "states_at_fermi_level_per_eV_per_atom": 0.86, "unenhanced_sommerfeld_coefficient_mJ_per_K2_per_mol_of_atoms": 2.03, "density_g_per_cm3": 8.95, "volume_Å3_per_atom": 13.98, "magnetic_order": "ferrimagnetic", "kind_of_order_is_decided_in_this_method": true, "net_moment_μB_per_formula_unit": 0.85, "dimensions_of_bonding": 3, "is_polar": false, "nearest_neighbours_Å": {"Co–Co": 2.42, "Gd–Co": 2.89}, "neighbours": {"Gd": "18 Co (6 at 2.89 and 12 at 3.16 Å)", "Co1": "9 Co (6 at 2.42 and 3 at 2.89 Å) and 3 Gd at 2.89 Å", "Co2": "8 Co (4 at 2.42 and 4 at 2.50 Å) and 4 Gd at 3.16 Å [icosahedron]"}, "shortest_distances_of_other_pairs_Å": {"Gd–Gd": 3.87}, "lowest_mixture_of_other_formulas": [{"formula": "Gd2Co17", "space_group": "R-3m", "share_of_atoms": 0.576, "formation_energy_eV_per_atom": -0.062}, {"formula": "GdCo3", "space_group": "R-3m", "share_of_atoms": 0.424, "formation_energy_eV_per_atom": -0.082, "structure_is_by_analogy": true}], "energy_above_that_mixture_meV_per_atom": -1}, "measured": ["Measured at an unlisted temperature: a = 4.963 Å and c = 3.973 Å (Ido et al., Journal of Applied Physics 75, 7140, 1994; COD 1540134). The relaxed volume is 1.0% smaller.", "The measured magnetic order is ferrimagnetic, with the Gd moments antiparallel to the Co moments (quoted by Tedstone et al., arXiv:1903.11442, 2019).", "The measured net moment is 1.74 μB per formula unit, at 4 K, by SQUID magnetometry, on a single crystal (Patrick et al., arXiv:1708.00288, 2017).", "The measured Curie temperature is 1014 K (quoted by Patrick et al., arXiv:1708.00288, 2017).", "The measured direction of the moments is along c, by magnetisation measurements (quoted by Patrick and Staunton, arXiv:1910.07436, 2019).", "A real order can be non-collinear, or repeat over a longer distance than any of the few arrangements that are calculated.", "A measured moment includes the orbital part, which a calculation without spin–orbit coupling leaves out.", "Measured: density 8.828 g/cm³ (CaCu5 type, X-ray density).", "Measured: density 8.8 g/cm³ (CaCu5 type).", "Measured: saturation moment per atom 0.217 μB (CaCu5 type, 1.4 K).", "Measured: saturation moment per atom 0.2 μB.", "Measured: saturation moment per atom 0.2667 μB (low-temperature magnetization).", "Measured: volume 14.16 Å³/atom (diffraction).", "Measured: volume 14.12 Å³/atom (diffraction)."], "structure": {"cell": {"a": 5, "c": 3.874}, "sites": [["Gd", "1a", 0, 0, 0], ["Co", "2c", "1/3", "2/3", 0], ["Co", "3g", 0.5, 0, 0.5]], "relaxed_in": "r²SCAN", "before_relaxation": {"source": "a measured one from the Crystallography Open Database", "space_group": "P6/mmm", "cell": {"a": 4.963, "c": 3.973}, "sites": [["Gd", "1a", 0, 0, 0], ["Co", "2c", "1/3", "2/3", 0], ["Co", "3g", 0.5, 0, 0.5]]}}, "notes_on_the_results": {"notes": ["The formation energy is relative to ferromagnetic hcp Gd and ferromagnetic fcc Co (lower in r²SCAN than its usual form).", "Learned potentials relaxed some other structures of this formula and put them higher, and DFT didn't calculate them, so one may still be lower.", "The relaxed crystal is itself among the listed phases, one from the Materials Project, and the Materials Project or the COD lists a sample in its space group.", "In its magnetic order, a distortion strains the crystal by up to 1.6% and shifts atoms by up to 0.06 Å, which is averaged out in the structure that is given.", "The search for the ground state has two passes, and its times and messages cover both. That descent is used where it ends clearly lower. The competing phases had no such descent, so a magnetic one may have a lower state too, which would raise the crystal against it.", "The filling of the orbitals can lower the symmetry, and so split sites and k-points that would be equivalent. The space group, polarity and names of k-points here are those of the structure with any slight distortion averaged out. To within 0.01 Å, the relaxed atoms themselves have the space group Cmmm."]}, "run_times": {"relaxation_and_ground_state": ["r²SCAN single point, 9 runs (6 atoms, spin-polarised): from 10 s (150 k-points) to 3.6 min (640 k-points, light settings) on 4 vCPUs, summing to 11 min.", "r²SCAN relaxation, 4 runs (6 atoms, spin-polarised): from 67 s (640 k-points, 6 steps) to 3.0 min (1,300 k-points, 5 steps) on 4 vCPUs, summing to 8.2 min.", "r²SCAN single point, 41 runs (spin-polarised): from 16 s (6 atoms, 576 k-points, light settings) to 99 s (12 atoms, 288 k-points, light settings) on 4 vCPUs, summing to 29 min.", "r²SCAN single point (12 atoms, 320 k-points, spin-polarised, light settings): 14 s on 16 vCPUs (AMD EPYC).", "r²SCAN relaxation, 8 runs (spin-polarised): from 35 s (12 atoms, 320 k-points, 8 steps) to 3.7 min (6 atoms, 1,100 k-points, 7 steps) on 4 vCPUs, summing to 14 min.", "r²SCAN search for the lowest filling of the orbitals (6 atoms, 150 k-points, spin-polarised): 17 s on 4 vCPUs (Intel Xeon).", "r²SCAN single point with band energies (6 atoms, 1,100 k-points, bands at 408 k-points, spin-polarised): 1.9 min on 4 vCPUs (Intel Xeon).", "Together these used 4.4 vCPU-hours."]}}